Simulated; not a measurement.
{"formula": "K2Zn2TeO6", "space_group": "C2/m", "property": "spin–orbit splittings at the band edges", "method": {"name": "r²SCAN with spin–orbit coupling", "program": "dft", "known_error": "In our tests on 11 semiconductors with no atom heavier than tellurium, r²SCAN's split-off energies were typically 5% under the measured ones (in Carrier and Wei, arXiv:cond-mat/0403409), while its gaps are usually too narrow, and its spin splittings have had only one test against measurement (Sakano et al., arXiv:1205.3005)."}, "notes": ["The bands, and so the gap, were made self-consistent with spin–orbit coupling, with no atom moved.", "The crystal has an inversion, which with time reversal keeps every level twofold, so no band's spins are split.", "Coordinates of k are in the reciprocal axes of the conventional cell.", "The remaining notes are on the crystal's structure and ground state.", "The gap in r²SCAN is typically 20 to 30% too narrow, by our tests."], "values": {"r²SCAN_gap_without_the_coupling_eV": 2.84, "r²SCAN_gap_with_the_coupling_eV": 2.85, "valence_top_at": "near k = (0.25, 1, −0.25)", "conduction_bottom_at": "Γ", "valence_spin_splitting_meV": 0, "valence_spin_splitting_coefficient_α_eV_Å": 0, "conduction_spin_splitting_meV": 0, "conduction_spin_splitting_coefficient_α_eV_Å": 0}, "structure": {"cell": {"a": 5.403, "b": 9.171, "c": 6.528, "beta": 108.76}, "sites": [["K", "4g", 0, 0.1765, 0], ["Zn", "4h", 0, 0.3348, 0.5], ["Te", "2c", 0, 0, 0.5], ["O", "4i", 0.2405, 0, 0.3322], ["O", "8j", 0.2139, 0.1543, 0.6739]], "relaxed_in": "r²SCAN", "starting_structure": "a calculated one, made by putting other elements into a structure from the Materials Project or the Crystallography Open Database and relaxing it with the learned potential PET-OMat"}, "ground_state": {"method": "r²SCAN", "program": "dft", "energy_above_hull_meV_per_atom": 2, "magnetic_order": "none"}, "notes_on_the_results": {"notes": ["Without the coupling, neither edge is a threefold level that lies clear of the other bands, so no split-off energy is given."]}, "run_times": {"this_property": ["r²SCAN+SOC single point with band energies (11 atoms, 63 k-points, with a search for the band edges over many further k-points): 21 s on 16 vCPUs (Intel Xeon)."]}}